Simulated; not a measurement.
{"title": "the first reaction of F• near the Si–Si back bond of (*Si)₂SiF₂, on Si(100)-(2×1), with one F on each dimer atom (after 1 F₂)", "sort": "an etchant's first reaction at a bond", "process": "chemical etching, by neutral molecules or atoms in a vacuum, with no ions, light or solvent", "equation": "the surface + F(g) → F (on its neighbour Si41), with the surface's Si37–Si41 parted", "notation": "A star marks an atom that is bound to the rest of the solid, a dot a dangling bond, and (g) one molecule or atom in the gas.", "surface": "Si(100)-(2×1), with one F on each dimer atom. The surface had already been through (*Si)₂(*SiF)SiF + F₂(g) → (*Si)₂SiF₂ + *SiF₂. Each earlier step gave the lowest such product that a search found, whatever its barrier.", "molecules": ["F, fluorine atom"], "method": {"slab": "The slab was cut from the bulk crystal, with 7 atomic layers and an H-capped back. The lowest 2 layers and their H are held. For this record DFT relaxed all but the 32 held atoms of the slab's 82 (Si₅₆H₁₆F₁₀), in a periodic cell of 10.87 by 10.87 Å at 90° (1.18 nm²) that is 25 Å high.", "dft": "Plane-wave PAW DFT, with a cutoff of 570 eV (around which the plane waves fade out), a 2×2 mesh of k-points shifted from Γ by 0.5 and 0.5 of a step, Gaussian smearing of 0.01 eV and a dipole correction. Each gas is one molecule in a box, at the same cutoff. Structures were converged on r²SCAN+rVV10's own forces, to 0.03 eV/Å unless a doubt says otherwise, by our optimiser, in which a learned potential only chooses the next point. Each energy is then a single point with a search for lower electronic states, magnetic ones included. The values in HSE06-D3(BJ), rev-vdW-DF2 and RPBE are such single points on r²SCAN+rVV10's structures, and not those methods' own minima or saddles. RPBE has no dispersion term, so can put a state that dispersion binds, as it does a large adsorbed molecule, far too high.", "search": "Paths were searched with the potential PET-MAD (PET-MAD-S 1.6, learned from r²SCAN without spin), with D3(BJ) added. From 3 choices of reacting atoms it relaxed 112 poses with the bonds half made, tried to climb from 6 of them to saddles, and drove the bonds from 10 other starts, and found 11 paths, repeats included. The choices were of these sorts: at the reacting atom; at its neighbour. One of the lowest paths was then tried in DFT. A lower path, or another reaction altogether, may exist. Any barrier between the gas and the path's start wasn't searched for in DFT. Beside those counts, a second search from 24 new starts, with another learned potential, offered DFT no further path. Paths that begin after some other reaction were refused.", "clusters": "A value “on a cluster” is the slab's in HSE06-D3(BJ), plus the named method's less HSE06-D3(BJ)'s on H18FSi9, which is cut from each structure around the reacting atoms, with H on its 18 cut bonds. A gas is its own cluster. Those runs are the DFT code's, all-electron and scalar-relativistic, with the functionals in x2c-TZVPPall with added diffuse functions, and with no counterpoise correction. CCSD(T) is on restricted Hartree–Fock orbitals, with a frozen core and frozen natural orbitals, in x2c-TZVPPall, and MP2 adds the step to x2c-QZVPPall with diffuse functions, without extrapolating. Whatever the cluster leaves out, such as most of a molecule's binding by dispersion, stays the hybrid's. As a test of the cut, the change from r²SCAN+rVV10 to HSE06-D3(BJ) in the reaction energy differs by 0.05 eV between cluster and slab, or 2% of that value.", "zero_point_terms": "They are harmonic, from the vibrations of 6 atoms at and around the reacting bonds, with all the others held.", "warnings": "The optimiser's points go through the program's interface for dynamics, which can warn of a trajectory's energy whenever the search jumps to an unrelated structure. A real change of electronic state at a given structure shows against its single point, and is then listed as a doubt."}, "known_errors": ["For five abstractions of H from silanes and germane by H or Br atoms in the gas, whose measured activation energies are 0.03 to 0.22 eV, r²SCAN+rVV10 and HSE06-D3(BJ) gave no barrier, and CCSD(T) on r²SCAN+rVV10's paths was 67% too low, so all missed our mark. The highest step of one atom's removal didn't predict the measured activation energies of eight whole etches of Si and SiO₂, and missed our mark. Three of those, all by halogens or their atoms, had a stage for which no path to a stable product was found, and the other five were off by 0.8 eV on average (about 80%).", "In a random 44 steps with a whole barrier, a harder search from another seed moved that by a mean 0.04 eV (3%), and lowered no highest saddle by over 0.05 eV, but in two it found only a barrier 0.3 or 0.5 eV (5 or 48%) higher. Of eight with a partial or stray path, it lowered one by 1.05 eV (75% of those barriers' mean). Of 11 with no barrier, it gave a saddle in one. ", "Energies are electronic ones, extrapolated to no smearing, with no zero-point, thermal or entropy terms and no spin–orbit coupling. They hold for this slab and coverage, and the slab's size wasn't varied for this case.", "A surface that earlier steps prepared may not be in its lowest form. ", "Only this bond was searched, so the etchant may react more easily at another. "], "doubts": ["Semilocal DFT spreads an unpaired electron too widely, which usually lowers a radical's barriers, and can remove them.", "Some of these results are doubtful; see the notes after them."], "reacting_bonds": {"mechanism_searched": "A search for the cleavage of just this bond found no path from the whole etchant and surface. So this one asked only for the radical's binding to either of its atoms, and the equation tells what followed. A further try then did find a path for that cleavage, which has a record of its own.", "how_the_search_began": "at its neighbour", "bonds_to_form": ["Si41–F83"]}, "outcome": "No barrier was found along this path. DFT followed it downhill to the reacted state. It starts 0.22 eV below the reactants apart, with the gas's nearest atom 3.0 Å from one of the surface's.", "values": [{"quantity": "barrier from the path's start to its end", "definition": "No saddle was found, in r²SCAN+rVV10. The other methods didn't test that.", "eV": {"r²SCAN+rVV10": 0.0}}, {"quantity": "reaction energy", "definition": "The energy of the path's end less that of the reactants apart. It's negative where the step releases energy. The product is the minimum in which this path ends, and may not be the lowest.", "eV": {"r²SCAN+rVV10": -3.17, "CCSD(T) on a cluster": -2.89, "HSE06-D3(BJ)": -2.91, "rev-vdW-DF2": -3.37, "RPBE": -2.83, "ωB97M-V on a cluster": -3.01}, "agreement": "The slab's 3 methods with dispersion agree on the sign, and span 0.46 eV, or 15% of r²SCAN+rVV10's value. RPBE, without dispersion, has the same sign as r²SCAN+rVV10.", "zero_point_term_to_add_eV": {"r²SCAN+rVV10": 0.05}}], "states": {"about": "All of these are r²SCAN+rVV10's, unless a key names another method. An atom's number is its place in the cell, and a bonded neighbour is any atom within about 1.3 times the sum of the covalent radii, which at a saddle can be a mere contact. Energies count from the surface before the step, with any arriving gas far away. Bader's charges are left out where their basins were doubtful, and on a slab with covalent bonds between like atoms, where their signs can mislead. Löwdin's are on another scale, and are too positive by the electrons that their orbitals miss, as their mean shows. Atoms' moments are Hirshfeld's. A slab's gap and edges are those of the whole thin slab at its k-points, surface states and underside included, so they aren't the material's own. Those points omit Γ, so they can overstate even the slab's gap, and serve only to compare states. The dipole is the whole cell's, and is positive where its positive end is on top.", "in_order": [{"state": "the surface before the step", "is": "a minimum", "bonded_neighbours_Å": {"Si41": "Si49 2.35, Si37 2.35, Si50 2.36, Si34 2.37"}, "loewdin_charges_e": {"Si41": -0.11, "mean of all atoms": 0.04}, "gap_eV": {"r²SCAN+rVV10": 1.44, "HSE06-D3(BJ)": 1.9}, "band_edges_from_the_vacuum_eV": {"r²SCAN+rVV10": {"highest_filled": -6.73, "lowest_empty": -5.29}, "HSE06-D3(BJ)": {"highest_filled": -7.11, "lowest_empty": -5.21}}, "dipole_e_Å": -1.02}, {"state": "the arriving gas", "is": "an atom of F", "bonded_neighbours_Å": {"F83": "none"}, "loewdin_charges_e": {"F83": 0.0, "mean of all atoms": 0.0}, "moments_muB": {"molecule": 1.0, "F83": 1.0}}, {"state": "the path's start", "is": "no minimum, but the point from which DFT's free relaxation began, as the potential's search placed it", "energy_eV": -0.22, "lengths_Å": {"Si41–F83": 4.87}}, {"state": "the path's end", "is": "a minimum", "energy_eV": -3.17, "lengths_Å": {"Si41–F83": 1.65}, "bonded_neighbours_Å": {"Si41": "F83 1.65, Si49 2.37, Si50 2.38, Si34 2.39", "F83": "Si41 1.65"}, "loewdin_charges_e": {"Si41": 0.49, "F83": -0.48, "mean of all atoms": 0.05}, "moments_muB": {"cell": 1.0, "Si37": 0.4}, "gap_eV": {"r²SCAN+rVV10": 0.59, "HSE06-D3(BJ)": 0.91}, "dipole_e_Å": -1.13, "other_bonds_since_the_reactants": "Si37–Si41 parted"}]}, "structures": {"about": "Positions in Å of the reacting groups and the atoms that hold them, with the vacuum along +z. The minima and saddles are r²SCAN+rVV10's. The slab is periodic in its plane, so two bonded atoms may be printed a cell apart.", "the path's start": "Si34 2.73 8.18 12.45; Si37 5.40 5.41 12.31; Si41 4.14 6.79 13.75; Si49 2.57 5.57 15.01; Si50 5.96 7.67 14.98; F83 3.26 8.32 18.29", "the path's end": "Si34 2.73 8.16 12.45; Si37 5.42 5.43 12.31; Si41 3.79 7.26 14.39; Si49 2.41 5.50 15.16; Si50 6.06 7.60 15.01; F83 3.29 8.41 15.45"}, "notes_on_the_results": {"doubts": ["By the path's end, Si37–Si41 parted too. The search didn't ask for that, and the energies include it."]}, "run_times": ["search for the lowest product with the learned potential PET-MAD and D3(BJ), 2 runs (82 to 83 atoms): 181 to 282 s each on 16 vCPUs (AMD EPYC).", "r²SCAN+rVV10 relaxation, with the learned potential PET-MAD choosing the steps, 10 runs (80 to 83 atoms): 31 to 1,374 s each on 16 vCPUs (AMD EPYC, Intel Xeon).", "r²SCAN+rVV10 single point, with a search for lower electronic states, 14 runs (80 to 83 atoms): 46 to 793 s each on 16 vCPUs (AMD EPYC, Intel Xeon).", "r²SCAN+rVV10 relaxation of a molecule in the DFT code, with the learned potential PET-MAD choosing the steps, 2 runs (1 to 2 atoms): 16 to 19 s each on 8 vCPUs (AMD EPYC).", "r²SCAN+rVV10 single point of a molecule in the DFT code, with a search for lower electronic states, 2 runs (1 to 2 atoms): 18 to 22 s each on 8 vCPUs (AMD EPYC).", "relaxations with the learned potential PET-MAD and D3(BJ) (82 atoms): 104 s on 8 vCPUs (Intel Xeon).", "search for the step's paths with the learned potential PET-MAD and D3(BJ), 2 runs (83 atoms): 517 to 1,193 s each on 16 vCPUs (AMD EPYC).", "starts for a second search with the learned potential PET-MAD and D3(BJ), 2 runs (83 atoms): 94 to 169 s each on 8 vCPUs (AMD EPYC, Intel Xeon).", "searches for saddles and their ends with a learned potential, and not DFT, 2 runs (83 atoms): 14 to 72 s each on one shared H100.", "r²SCAN+rVV10 search for saddles and their ends in the DFT code, with the learned potential PET-MAD choosing the steps, 2 runs (83 atoms): 912 to 2,831 s each on 16 vCPUs (AMD EPYC).", "rev-vdW-DF2 single point of a molecule in the DFT code, with a search for lower electronic states (1 atoms): 17 s on 8 vCPUs (AMD EPYC).", "RPBE single point of a molecule in the DFT code, with a search for lower electronic states (1 atoms): 8 s on 8 vCPUs (AMD EPYC).", "HSE06-D3(BJ) single point of a molecule in the DFT code, with a search for lower electronic states (1 atoms): 10 s on 8 vCPUs (AMD EPYC).", "rev-vdW-DF2 single point, with a search for lower electronic states, 4 runs (82 to 83 atoms): 32 to 113 s each on 16 vCPUs (AMD EPYC).", "RPBE single point, with a search for lower electronic states, 4 runs (82 to 83 atoms): 34 to 83 s each on 16 vCPUs (AMD EPYC).", "HSE06-D3(BJ) single point, with a search for lower electronic states, 3 runs (82 to 83 atoms): 14 to 26 s each on one H200.", "r²SCAN+rVV10 force constants by finite differences in the DFT code, 6 runs (82 to 83 atoms): 221 to 886 s each on 16 vCPUs (AMD EPYC).", "r²SCAN+rVV10 force constants by finite differences in the DFT code (1 atoms): 24 s on 8 vCPUs (AMD EPYC).", "single points of a molecule or a capped cluster in HSE06-D3(BJ), ωB97M-V, r²SCAN+rVV10, in a triple-zeta basis, in the DFT code, 5 runs (1 to 28 atoms): 3 to 98 s each on 8 vCPUs (AMD EPYC, Intel Xeon).", "CCSD(T) of a molecule or a capped cluster in a triple-zeta basis, with MP2 in a quadruple-zeta one, in the DFT code, 2 runs (27 to 28 atoms): 141 to 604 s each on 32 vCPUs (AMD EPYC).", "CCSD(T) of a molecule or a capped cluster in a triple-zeta basis, with MP2 in a quadruple-zeta one, in the DFT code (1 atoms): 5 s on 8 vCPUs (AMD EPYC).", "search for open lines to the bond with the learned potential PET-MAD and D3(BJ) (83 atoms): 831 s on 16 vCPUs (AMD EPYC).", "r²SCAN+rVV10 search for a direct attack in the DFT code, with the learned potential PET-MAD choosing the steps, 5 runs (83 atoms): 1,694 to 2,838 s each on 16 vCPUs (Intel Xeon).", "first guesses at the step's saddles with the learned potential PET-MAD and D3(BJ) (83 atoms): 166 s on 16 vCPUs (Intel Xeon).", "relaxations with a learned potential, and not DFT (83 atoms): 34 s on one shared H100.", "checks of the proposed structures with the learned potential PET-MAD and D3(BJ) (83 atoms): 15 s on 8 vCPUs (Intel Xeon).", "search for an intact product with the learned potential PET-MAD and D3(BJ) (83 atoms): 462 s on 16 vCPUs (AMD EPYC).", "HSE06-D3(BJ) single point, with a search for lower electronic states (83 atoms): 380 s on 16 vCPUs (AMD EPYC).", "CCSD(T) of a molecule or a capped cluster in a triple-zeta basis, with MP2 in a quadruple-zeta one, in the DFT code, 2 runs (20 to 21 atoms): 354 to 452 s each on 16 vCPUs (AMD EPYC, Intel Xeon)."]}